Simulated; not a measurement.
{"formula": "Sr2Pd2Pt", "space_group": "C2/c", "property": "orbital make-up of the electronic states", "method": {"name": "r²SCAN, with Löwdin's projections of the states", "program": "our DFT code", "known_error": "In our tests on 61 crystals, our DFT code and VASP agreed within 0.05 eV on a centre and 1 point on a share nine times in ten, but another choice of orbitals often changes a share by 10 to 60% of itself, and typically moves a centre by 0.1 eV, or by 0.3 for an early metal's d and 0.7 for a metal's p."}, "notes": ["Our DFT code projects the states on free atoms' orbitals, made orthogonal by Löwdin's method, and our own script averages over energy, so counts and shares are approximate.", "A shell's centre is the mean energy of the middle 80% of its filled states, over all its element's atoms, and its marks are the means around their 10% and 90% points. Its count includes its share of the bonds, so a formally empty shell has one too.", "Energies are from the Fermi level, and states are counted down to −12 eV. A shell may have gaps between its marks, so its centre is a mean and needn't be a level. Weight in a distant band can pull a mark far out, and the centre too.", "Densities of states are of both spins, and are converged to about 5%, except beside narrow peaks and in dips. Those at the Fermi level are averaged over about 0.1 eV, so beside a steep edge they take in its tail.", "The rest of the states lies in shells that aren't named, such as most elements' outer s, or in no orbital, as between the atoms. Most metals' empty p shells aren't projected on, so their neighbours' counts and shares take in part of that weight.", "The empty d shell of Sr is projected on for the shares, and not for the counts.", "The d shell of Sr is wide enough to take in part of the neighbours' states, so its weight at the Fermi level can be too high.", "These states are calculated without spin–orbit coupling, which would split Pt 5d."], "values": {"filled_shells": {"Pd 4d": {"electrons_per_atom": 9.6, "centre_eV": -2.6, "lower_mark_eV": -3.9, "upper_mark_eV": -1.2}, "Pt 5d": {"electrons_per_atom": 9.4, "centre_eV": -2.47, "lower_mark_eV": -3.9, "upper_mark_eV": -1.0}}, "states_at_the_fermi_level_per_eV_per_atom": 0.31, "mean_states_per_eV_per_atom_in_ranges_from_the_fermi_level": {"−1.5 to 0 eV": 0.85, "−0.3 to 0 eV": 0.39, "0 to 0.3 eV": 0.32, "0 to 1.5 eV": 0.39}, "shares_at_the_fermi_level_percent": {"Sr 4d": 32, "Pd 4d": 23, "Pt 5d": 18, "the rest": 28}, "states_at_the_fermi_level_per_eV_per_atom_of_its_element": {"Sr 4d": 0.25, "Pd 4d": 0.18, "Pt 5d": 0.28}}, "structure": {"cell": {"a": 9.655, "b": 5.755, "c": 8.528, "beta": 103.65}, "sites": [["Sr", "8f", 0.1509, 0.1343, 0.1532], ["Pd", "8f", 0.1268, 0.3731, 0.5014], ["Pt", "4e", 0, 0.6588, 0.25]], "relaxed_in": "r²SCAN", "starting_structure": "a calculated one from the Alexandria database"}, "ground_state": {"method": "r²SCAN", "program": "our DFT code", "energy_above_hull_meV_per_atom": 65, "magnetic_order": "none"}, "notes_on_the_results": {"notes": ["Within 1.5 eV of the Fermi level the density of states, per eV and atom and averaged over about 0.1 eV, is highest (2.04) at the lower end of that range. Within 1.5 eV of the Fermi level it is lowest (0.27) at +0.35 eV.", "The remaining notes are on the crystal's structure and ground state.", "Another structure of this formula, one from Alexandria in space group Immm, lies 27 meV per atom below the crystal."]}, "run_times": {"this_property": ["Our DFT code, r²SCAN single point with density of states, 2 runs (10 atoms, 245 k-points, 1,568-point k-mesh for the density of states): 35 to 41 s each on 16 vCPUs (AMD EPYC).", "Of these, the runs added for the analysis of the shells (methods run: r²SCAN) used 9.3 vCPU-minutes.", "Of these, the runs added for the analysis of the Fermi level (methods run: r²SCAN) used 11 vCPU-minutes.", "A calculation may also rest on runs that weren't added for it."]}}